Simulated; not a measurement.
{"formula": "BeTe", "space_group": "F-43m", "property": "the elastic constants, and the bulk, shear and Young's moduli", "method": {"name": "small strains, starting from the crystal as relaxed in LDA", "program": "our DFT code", "run_in": "LDA", "as_run": ["Our DFT code strained the relaxed crystal, in LDA."], "in_general": "The cell is strained slightly along each independent direction, its atoms are relaxed, and the elastic constants are read from the stresses, in the ground state's own method and magnetic order. The moduli are Hill's means for a dense polycrystal at 0 K. They say how a perfect crystal gives at first, and nothing of when it yields or breaks. Our DFT code, VASP or ABINIT gives the forces and stresses, and our own scripts fit the constants to them. Outside our DFT code they also relax the atoms, and they correct VASP's stress for its cutoff."}, "notes": ["Our DFT code strained the relaxed crystal, in LDA."], "structure": {"cell": {"a": 5.556}, "sites": [["Be", "4a", 0, 0, 0], ["Te", "4c", 0.25, 0.25, 0.25]], "relaxed_in": "LDA", "starting_structure": "a calculated one from the Materials Project"}, "values": {"bulk_modulus_in_GPa": 64, "shear_modulus_in_GPa": 43, "Young's_modulus_in_GPa": 105}, "notes_on_the_results": {"notes": ["Elastic constants in GPa (atoms relaxed under strains of about 1%): C₁₁ = 105, C₁₂ = 42.6, C₄₄ = 53.2.", "A polycrystal, by Hill's mean: bulk modulus 63.5 GPa, shear modulus 43.1 GPa, Young's modulus 105 GPa, Poisson's ratio 0.22."]}, "run_times": {"this_calculation": ["Our DFT code, LDA relaxation in a fixed cell for the elastic constants, 2 runs (2 atoms, 432 k-points, 3 steps): 5 to 13 s each on 4 vCPUs (Intel Xeon)."]}}